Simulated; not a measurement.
{"formula": "Sc3Ni2IrSn3", "space_group": "P-62m", "property": "optical response and colour of a metal", "method": {"name": "r²SCAN", "program": "dft", "known_error": "In our tests on 21 metals, its reflectance near 633 nm missed the measured one by 4 percentage points in the median, but by 19 to 28 in copper, TiN and AuAl₂, and in an earlier test by 38 in VN."}, "notes": ["The spectrum is that of independent particles, without local fields or spin–orbit coupling. The free electrons' damping isn't calculated, but taken as 0.1 eV. The transitions between bands are smeared by 0.1 eV, and their lifetimes, which would smooth peaks and dips, are left out.", "A reflectance is a flat surface's at normal incidence, and the colour is that of its mirror reflection in daylight. They and ε are means over polarisations. The film is free-standing and has that mean ε, and the sunlight is AM1.5G. The sphere is far smaller than the wavelength, and a value for a range is a mean over photon energy. The dip is the lowest clear local minimum from 390 to 750 nm, and its place is only rough.", "The lowest plasmon is taken as the first energy at which ε₁ rises through zero with an ε₂ under 2, or under 5 if that zero is sharp. The strongest peak of energy loss can lie far higher. Over 8 eV ε₁ often grazes zero, so the plasmon can be many eV wide, and another zero could have counted. Its energy hasn't been tested against measurement."], "values": {"unscreened_plasma_energy_of_free_electrons_eV": 3.18, "least_unscreened_plasma_energy_over_polarisations_eV": 1.71, "polarisation_of_plasmon_and_onset": "along c", "lowest_plasmon_eV": 10.92, "interband_onset_eV": null, "reflectance_percent": {"450 nm": 44, "550 nm": 55, "633 nm": 52, "650 nm": 52}, "permittivity_at_633_nm": {"ε1": 11, "ε2": 24}, "dip_in_reflectance": {"wavelength_nm": 440, "reflectance_percent": 44}, "interband_ε2": {"0.5 eV": 7.3, "0.75 eV": 6.6, "1 eV": 17, "1.25 eV": 18, "1.5 eV": 19, "2 eV": 24, "3 eV": 15, "5 eV": 9.0}, "colour_CIELAB": {"L*": 78, "a*": -5, "b*": 8, "C*": 10}, "sunlight_absorbed_by_an_opaque_piece_percent": 49, "daylight_through_a_10_nm_film_percent": 18, "width_of_hyperbolic_range_eV": 0.36, "absorption_of_a_small_sphere_in_water_um2_per_um3": {"400 to 700 nm": 12, "700 to 1350 nm": 4.1}, "mean_interband_ε2_from_800_to_2500_nm": 14}, "structure": {"cell": {"a": 7.267, "c": 3.59}, "sites": [["Sc", "3f", 0.3925, 0, 0], ["Ni", "2d", "1/3", "2/3", 0.5], ["Ir", "1a", 0, 0, 0], ["Sn", "3g", 0.7192, 0, 0.5]], "relaxed_in": "r²SCAN", "starting_structure": "a calculated one from the Open Quantum Materials Database"}, "ground_state": {"method": "r²SCAN", "program": "dft", "energy_above_hull_meV_per_atom": 41, "magnetic_order": "none"}, "notes_on_the_results": {"notes": ["The free electrons' plasma energy is 3.18 eV (1.7 across c and 5.0 along c). The plasmon is given for light polarised along c, where the crystal conducts best. That polarisation's ε₁ first rises through zero at 0.97 eV, but with an ε₂ of 9.6 that is too damped to count as a plasmon. The lowest zero that is sharp, or has little loss, is the plasmon at 10.92 eV.", "Up to 8 eV, the mean ε₂ of the transitions between bands has local peaks of 26 at 2.2 eV and 19 at 3.4 eV. For light polarised along c, the ε₂ of the transitions between bands is already over 1 at 0.3 eV, the lowest energy that is looked at, so no onset is given. A clear window, in which it stays under 1 just above the plasmon, is looked for only where the plasmon lies under 5 eV.", "At 633 nm, depending on the polarisation, it reflects 54% across c and 48% along c, a contrast of 6 points.", "The absorption of a small sphere of it in water has no strong, clear peak between 0.5 and 5 eV, but rises to 61 μm² per μm³ by 5 eV. The sphere's plasmon needs ε₁ near −3.5 and a small ε₂.", "From 0.51 eV to 0.87 eV the crystal is hyperbolic: ε₁ is negative for one polarisation and positive for another, and in both larger in size than ε₂. The loss matters least at 0.64 eV, where ε is 21 + 6.4i across c and −40 + 13i along c. Its lower end is set by the positive ε₁, and just beyond it ε is 11 + 11i across c. Its upper end is set by the negative ε₁, and just beyond it ε is −7.1 + 8.1i along c."]}, "run_times": {"this_property": ["r²SCAN single point with independent-particle optics (9 atoms, 432 k-points, 145 bands, k·p interpolation between the k-points): 94 s on 4 vCPUs (AMD EPYC)."]}}